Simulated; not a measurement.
{"formula": "Pb2Ge(SeO3)4", "space_group": "P2_1/c", "property": "spin–orbit splittings at the band edges", "method": {"name": "r²SCAN with spin–orbit coupling", "program": "dft", "known_error": "In our tests on 11 semiconductors with no atom heavier than tellurium, r²SCAN's split-off energies were typically 5% under the measured ones (in Carrier and Wei, arXiv:cond-mat/0403409), while its gaps are usually too narrow, and its spin splittings have had only one test against measurement (Sakano et al., arXiv:1205.3005)."}, "notes": ["The bands, and so the gap, were made self-consistent with spin–orbit coupling, with no atom moved.", "The crystal has an inversion, which with time reversal keeps every level twofold, so no band's spins are split.", "Coordinates of k are in the reciprocal axes of the conventional cell.", "The remaining notes are on the crystal's structure and ground state.", "The gap in r²SCAN is typically 20 to 30% too narrow, by our tests.", "With spin–orbit coupling a gap in r²SCAN is usually too narrow, so it needn't be nearer the real one than the gap without."], "caution": "The crystal's structure or ground state is in some doubt; see the notes after the results.", "values": {"r²SCAN_gap_without_the_coupling_eV": 3.84, "r²SCAN_gap_with_the_coupling_eV": 3.6, "valence_top_at": "zone-boundary point k = (0.5, 0.5, 0)", "conduction_bottom_at": "Γ", "valence_spin_splitting_meV": 0, "valence_spin_splitting_coefficient_α_eV_Å": 0, "conduction_spin_splitting_meV": 0, "conduction_spin_splitting_coefficient_α_eV_Å": 0}, "measured": ["Measured on Pb2Ge(SeO3)4 (monoclinic): band gap 4.1 eV."], "structure": {"cell": {"a": 9.014, "b": 6.69, "c": 9.313, "beta": 96.36}, "sites": [["Pb", "4e", 0.4618, 0.2372, 0.0966], ["Ge", "2a", 0, 0, 0], ["Se", "4e", 0.1586, 0.1888, 0.2949], ["Se", "4e", 0.2389, 0.6894, 0.1317], ["O", "4e", 0.0338, 0.1176, 0.8236], ["O", "4e", 0.127, 0.1921, 0.1069], ["O", "4e", 0.1685, 0.6669, 0.4841], ["O", "4e", 0.3229, 0.1916, 0.813], ["O", "4e", 0.3475, 0.6373, 0.7246], ["O", "4e", 0.3711, 0.5624, 0.0487]], "relaxed_in": "r²SCAN", "starting_structure": "a calculated one from the Materials Project"}, "ground_state": {"method": "r²SCAN", "program": "dft", "energy_above_hull_meV_per_atom": 0, "magnetic_order": "none"}, "notes_on_the_results": {"notes": ["Without the coupling, the conduction edge at Γ has three levels within 407 meV. With it, the second pair of levels there lies 415 meV higher than the first, and the third 627 meV higher. The closest fit to one threefold level has a split-off energy of 392 meV. That doesn't count as a value, since levels so far apart may be unrelated, and fit by chance.", "Without the coupling, the valence edge isn't a threefold level that lies clear of the other bands, so it gets no split-off energy.", "The remaining notes are on the crystal's structure and ground state.", "The ground state's band edges weren't searched for again with spin–orbit coupling, so its gap with that may be too wide."]}, "run_times": {"this_property": ["r²SCAN+SOC single point with band energies (38 atoms, 16 k-points, with a search for the band edges over many further k-points): 43 s on 16 vCPUs (AMD EPYC)."]}}